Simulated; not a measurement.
{"formula": "BaAgSn", "space_group": "P6_3/mmc", "property": "Mössbauer parameters", "of": {"nucleus": "119Sn"}, "method": {"name": "r²SCAN", "program": "dft", "known_error": "In our tests its isomer shifts missed 27 measured ones by 0.12 mm/s on average, and its splittings were typically a quarter off, and too large for tin(II)."}, "notes": ["The parameters are for atoms at rest. Velocities are for the γ ray of 23.87 keV. The splitting has the sign of eQVzz, for the excited level's tabulated quadrupole moment Q of −132 mb (Stone, IAEA, INDC(NDS)-0833, 2021).", "The hyperfine field rests on the calculated magnetic order, leaves out its orbital and dipolar parts, and isn't given as a value. At Sb in Pd₂MnSb it was 15% too large (Phys. Rev. C 13, OSTI 7362589).", "The isomer shift is against CaSnO₃ or SnO₂, from the density at the nucleus by a straight line that is fitted to the measured shifts of 27 sites. How well it ranks similar crystals hasn't been tested.", "Spin–orbit coupling is left out, which can move the gradients at and beside Sn. In our tests it moved some heavy elements' by next to nothing, and Bi's in Bi₂Se₃ by over half.", "The gradients are those of the magnetic state, whose order, uneven filling of the orbitals or slight distortion can give a site a gradient or an asymmetry that the structure's symmetry forbids."], "caution": "The crystal's structure or ground state is in some doubt; see the notes after the results.", "values": {"sites": {"Sn": {"isomer_shift_mm_per_s": 1.98, "quadrupole_splitting_mm_per_s": 0.81, "Vzz_1e21_V_per_m2": -9.73, "asymmetry": 0, "Vzz_axis": "along c", "contact_hyperfine_field_T": null}}}, "structure": {"cell": {"a": 4.784, "c": 9.961}, "sites": [["Ba", "2a", 0, 0, 0], ["Ag", "2c", "1/3", "2/3", 0.25], ["Sn", "2d", "1/3", "2/3", 0.75]], "relaxed_in": "r²SCAN", "starting_structure": "a calculated one, made by putting other elements into a structure from the Materials Project or the Crystallography Open Database and relaxing it with the learned potential PET-OMat"}, "ground_state": {"method": "r²SCAN", "program": "dft", "energy_above_hull_meV_per_atom": 56, "magnetic_order": "ferromagnetic", "kind_of_order_is_decided_in_this_method": false}, "notes_on_the_results": {"notes": ["At Sn the calculation gives a contact hyperfine field of −1.5 T, counted as positive along the crystal's net spin moment.", "By Löwdin's projections, Sn's valence shell holds 1.49 s and 3.22 p electrons, of which the p orbital along the axis of Vzz holds 1.17 electrons, and the two across it 1.02 each on average. These counts move charge from anions to cations, so they compare only between sites with like neighbours, and to about 0.03 electron. In our tests an imbalance of under 0.2 electron followed the gradient poorly. In a few test crystals an s electron was worth about +3.6 mm/s of shift, and a p electron −0.4.", "The remaining notes are on the crystal's structure and ground state.", "The crystal lies 56 meV per atom above another structure of this formula, one from OQMD in space group Imm2.", "DFT often gives a metal weak moments that the real one lacks, so this one's may not be real."]}, "run_times": {"this_property": ["r²SCAN single point with electric field gradients, 2 runs (6 atoms, spin-polarised): 30 s (1,183 k-points) and 50 s (2,601 k-points) on 16 vCPUs (Intel Xeon).", "r²SCAN single point (6 atoms, 605 k-points, spin-polarised): 87 s on 4 vCPUs (Intel Xeon).", "Together these used 27 vCPU-minutes."]}}